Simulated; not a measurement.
{"formula": "Nb3Cl8", "space_group": "R-3m", "property": "band gap", "method": {"name": "HSE06, without phonons or spin–orbit coupling", "program": "dft", "known_error": "We have no test on such magnets, and in our tests on 44 magnetic insulators of 3d metals HSE06 missed the measured gap by 0.7 eV on average."}, "notes": ["An atomic sphere holds only a third to three quarters of a 4d or 5d ion's spin.", "Coordinates of k are in the reciprocal axes of the conventional cell.", "The remaining notes are on the crystal's structure and ground state.", "r²SCAN+rVV10 can choose the wrong magnetic order, or give one to a crystal that really has none."], "values": {"band_gap_eV": 1.12, "gap_type": "indirect", "valence_top_at": "zone-boundary point k = (0, 0, 1.5)", "conduction_bottom_at": "zone-boundary point k = (0.5, 0, 0.5)", "least_direct_gap_eV": 1.34, "least_direct_gap_at": "zone-boundary point k = (0, 0, 1.5)", "sizes_of_the_largest_moments_within_atomic_spheres_μB": {"Nb": 0.17}}, "measured": ["Measured on Nb3Cl8 (P-3m1): optical gap 1.12 eV (100 nm, optical absorption peak)."], "structure": {"cell": {"a": 6.737, "c": 36.866}, "sites": [["Nb", "18h", 0.138, 0.862, 0.4154], ["Cl", "6c", 0, 0, 0.2145], ["Cl", "6c", 0, 0, 0.3657], ["Cl", "18h", 0.1658, 0.8342, 0.5402], ["Cl", "18h", 0.1645, 0.8355, 0.9546]], "relaxed_in": "r²SCAN+rVV10", "starting_structure": "a guess, made by putting other elements into another crystal's structure, and relaxing or resizing it with learned potentials"}, "ground_state": {"method": "r²SCAN+rVV10", "program": "dft", "energy_above_hull_meV_per_atom": 0, "band_gap_eV": 0.5, "magnetic_order": "antiferromagnetic"}, "run_times": {"this_property": ["HSE06 single point with band energies (22 atoms, 25 k-points, bands at 3 k-points, spin-polarised): 98 s on 16 vCPUs (Intel Xeon)."]}}